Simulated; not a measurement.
{"reaction": "[Ir(OH)₂(H₂O)₄]²⁺ + e⁻ ⇌ [Ir(OH)₂(H₂O)₄]⁺", "what": "Reduction of Ir(IV) with only water's ligands, at a net charge of +2, to Ir(III), with no proton", "about": "An equilibrium in water at 25 °C and infinite dilution, of the sort that decides what wet etches, cleans and polishes dissolve and keep in solution. A complex here has one central atom, and is given in its lowest form found, with whatever number of bound waters that has. Ions and ligands are crossed to fill series, so many of these species would really precipitate, polymerise or react further, or form too slowly to be seen, and none of that is considered.", "series": ["Reduction of M(IV) with only water's ligands, at a net charge of +2, to M(III), with no proton", "Reduction of Ir(IV) with only water's ligands, at a net charge of q, to Ir(III), with no proton"], "method": {"solvent": "There are two models of the water, both inside a continuum. The fuller one gives each solute 12 explicit outer waters, beyond any that are bound to its centre. The other has no outer waters. The continuum has no hydrogen bonds, and hydrates small or highly charged ions too weakly, so without outer waters a reaction that neutralises charge is often too favourable by many powers of ten.", "structures": "The learned potential OrbMol-v2, with a cheap continuum and corrections from DFT, searched the number of bound waters, the donors, the protons' places, the shape and the conformation. The lowest forms were then relaxed in B3LYP-D4 by PySCF, in C-PCM water with SMD's radii, with def2-SVP on H to F, def2-TZVP on heavier atoms (less the main groups' f functions), and diffuse functions on N, chalcogens and halogens. They were ranked by their free energy in ωB97M-V, the main method, less 8 kJ/mol for each bound water, which is our estimate of its gain from outer waters. The lowest was given outer waters, as were any close second and any likely form with one or two more bound waters, which may last only among outer ones. The lowest of those was then taken, by that method and the potential's vibrations, or by DFT's own where those were in doubt. It's used in every method. The model with no outer waters uses the form from which that cluster was begun, which needn't be its own lowest. Except under its clusters, a species is described below as it is with no outer waters.", "outer_waters": "The learned potential searched about 250 arrangements of the outer waters on that form, and B3LYP-D4 relaxed the whole of the likeliest cluster in which the solute keeps its protons and ligands. Its vibrations are from one-sided differences of DFT's forces, less the potential's estimate of their anharmonic error. A solute X has the chemical potential of X(H₂O)₁₂, less that of (H₂O)₁₂ at a twelfth of the liquid's concentration. One minimum so stands for the liquid's many arrangements. Bound waters may come off as it relaxes, which leaves more than 12 outer ones, and those further ones are subtracted at water's own chemical potential. The solute's conformation isn't searched again among the waters, so it may keep an inner hydrogen bond that they would really open. A free ligand, or an ion with only water's ligands, usually has the mean of two or three independent searches. Any CCSD(T) value with outer waters is ωB97M-V's, plus what CCSD(T) changes in the reaction without them, in which each proton is for this counted as H₃O⁺ less H₂O. There is none if a species has another form among the waters.", "free_energies": "All methods share the terms for nuclear motion: a rigid rotor with B3LYP-D4's unscaled harmonic vibrations, from differences of its forces, with Grimme's free-rotor entropy for modes under about 100 cm⁻¹. Small imaginary wavenumbers, which waters' nearly free turns often give, count as real. The terms include the spin's multiplicity and the symmetry number, which for a complex and its clusters is that of its donors on the nearest ideal polyhedron, halved if it's chiral and its ligand isn't. A linear complex has the whole molecule's, if that is larger. Other forms, conformers and orbital degeneracy aren't counted. Solutes are at 1 mol/L, and water is the pure liquid.", "energies": "Final energies are single points by PySCF, in the def2-TZVPD basis with density fitting, in SMD's continuum of water at 25 °C, with SMD18's radii for Br and I and at least 2 Å for each metal. Elements past Kr have def2's scalar-relativistic core potentials, and there is no other relativity, no spin–orbit coupling and no counterpoise correction. The second continuum is C-PCM, with 1.2 times the van der Waals radii (1.32 Å for H, and at least 2.4 Å for metals) and no surface tensions. The values in a vacuum are on the same structures. There most ions with two or more negative charges don't bind their last electrons, which only the basis holds in. Open shells are unrestricted. Several fillings of the centre's open shell were tried where its levels lie close.", "water": "With outer waters, a water molecule's chemical potential is the step from (H₂O)₁₂ to (H₂O)₁₃, by the means of about 16 searches of each. Without them, it's that of one molecule in the continuum, at 55.34 mol/L.", "protons": "With outer waters, the proton's chemical potential is calculated, as the step from (H₂O)₁₂ to H⁺(H₂O)₁₂. Without them it isn't calculated: its hydration free energy is −1112.5 kJ/mol, which Tissandier and colleagues derived from measurements (as given by Kelly, Cramer and Truhlar, J. Phys. Chem. B 111, 408).", "electrons": "The electron is at the standard hydrogen electrode, with H₂ gas at 1 bar calculated in the same method.", "properties": "Charges, spins and Wiberg's bond orders are of ωB97M-V's orbitals in SMD, in intrinsic atomic orbitals that are built on the free atoms' Hartree–Fock orbitals. The frontier levels are that calculation's too, where the lowest empty one is often a diffuse state, and the dipole is about the centre of mass.", "tests": "Of 464 species that were searched again with twice the starts, 13 came out over 14 kJ/mol lower with outer waters, which is 2.5 powers of ten in a constant, and 13 as much higher. The largest fall was 25 kJ/mol. Of 925 searches of outer waters on ions that had several, 1 ended over 25 kJ/mol above their middle one, or the lower of two. Such a stray is left out, but wouldn't be noticed in a complex with a ligand, which nearly always has only one. In 189 reactions with no outer waters, ωB97M-V/def2-QZVPPD was 2.9 kJ/mol from the main method on average (4.2% of their free energies' mean size). In 189 reactions with no outer waters, ωB97M-V by Psi4 was 0.9 kJ/mol from the main method on average (1.3% of their free energies' mean size).", "runs": "The runs below include those on rival forms, whose warnings needn't apply to the forms that are used."}, "results": [{"model": "with 12 outer waters", "equation": "[Ir(OH)₂(H₂O)₄]²⁺ + e⁻ ⇌ [Ir(OH)₂(H₂O)₄]⁺", "known_error": "Against 76 potentials that were measured, or follow from measured constants, ωB97M-V's values with 12 outer waters were 0.20 V off on average (34% of their mean size), with a mean error of +0.12. The other methods' average misses were: PBE0-D3(BJ) 0.19, r²SCAN-D4 0.31, CCSD(T) 0.08 (on 12). Between like-charged cases that differ only in the ion or the ligand, the 104 changes were off by 35% of their measured mean size, and 96% of the 83 of 0.2 V or more had the right sign. Within one oxidation state, the 46 changes were off by 14% of their measured mean size, and 100% of the 35 of 0.2 V or more had the right sign. The check of ωB97M-V, whose marks were 0.3 V, 50% and 85%, was passed. For the 13 with this case's charges, the mean error was +0.08, with a standard deviation of 0.17. For the 47 with only water's ligands, the mean error was +0.14, with a standard deviation of 0.27. Too few have this ion to give an error for those.", "scatter": "Independent searches of one solute's outer waters scatter by about 6 kJ/mol, which here is a standard deviation of about 0.05 in the value.", "standard potential against the hydrogen electrode, in V": {"ωB97M-V": 1.07, "PBE0-D3(BJ)": 0.92, "r²SCAN-D4": 0.58}, "agreement": "The 3 methods agree in sign, and span 0.49, or 46% of ωB97M-V's value. They share the structures and the model of the water, whose errors aren't in that spread."}, {"model": "with no outer waters", "equation": "[Ir(OH)₂(H₂O)₄]²⁺ + e⁻ ⇌ [Ir(OH)₂(H₂O)₄]⁺", "known_error": "Against 76 potentials that were measured, or follow from measured constants, ωB97M-V's values with no outer waters were 0.47 V off on average (83% of their mean size), with a mean error of +0.43. The other methods' average misses were: PBE0-D3(BJ) 0.36, r²SCAN-D4 0.27, LC-ωPBE-D3(BJ) 0.44, CCSD(T) 0.29 (on 12). Between like-charged cases that differ only in the ion or the ligand, the 104 changes were off by 29% of their measured mean size, and 99% of the 83 of 0.2 V or more had the right sign. Within one oxidation state, the 46 changes were off by 18% of their measured mean size, and 100% of the 35 of 0.2 V or more had the right sign. The check of ωB97M-V, whose marks were 0.3 V, 50% and 85%, was missed. For the 13 with this case's charges, the mean error was +0.54, with a standard deviation of 0.17. For the 47 with only water's ligands, the mean error was +0.43, with a standard deviation of 0.37. Too few have this ion to give an error for those.", "standard potential against the hydrogen electrode, in V": {"ωB97M-V": 1.32, "PBE0-D3(BJ)": 0.91, "r²SCAN-D4": 0.62, "LC-ωPBE-D3(BJ)": 1.03}, "agreement": "The 4 methods agree in sign, and span 0.70, or 53% of ωB97M-V's value. They share the structures and the model of the water, whose errors aren't in that spread.", "in_another_continuum": {"ωB97M-V in C-PCM": 1.69}}], "free_energy's_parts_kJ_per_mol, with H₂ as the reductant": {"ωB97M-V energy in a vacuum": 361.7, "ωB97M-V SMD solvation": 653.8, "the protons' cited hydration": -1112.5, "B3LYP-D4 nuclear motion, with spin and symmetry": -30.5, "total with no outer waters": -127.4, "ωB97M-V change to the model with outer waters": 24.3, "total with 12 outer waters": -103.2}, "species": [{"species": "[Ir(OH)₂(H₂O)₄]²⁺", "spin": "doublet", "spins_tried": ["doublet"], "ωB97M-V_⟨S²⟩": 0.753, "coordination_number": 6, "shape": "octahedral", "opposite_each_other": ["H₂O and H₂O", "H₂O and OH", "H₂O and OH"], "bonds_to_the_centre": [{"donor": "OH", "B3LYP-D4_lengths_Å": [1.907, 1.908], "ωB97M-V_bond_orders": [0.82, 0.81]}, {"donor": "H₂O", "B3LYP-D4_lengths_Å": [2.055, 2.056, 2.099, 2.099], "ωB97M-V_bond_orders": [0.39, 0.39, 0.31, 0.31]}], "ωB97M-V_charges_e": {"Ir": 1.7, "H₂O, on average": 0.25, "OH, on average": -0.36}, "ωB97M-V_spin_on_the_centre": 0.68, "most_positive_proton": {"on": "O", "ωB97M-V_charge_e": 0.461, "B3LYP-D4_bond_length_Å": 0.977}, "ωB97M-V_levels_eV": {"highest filled": -10.263, "lowest empty": -2.116}, "ωB97M-V_dipole_D": 6.48, "ωB97M-V_SMD_solvation_energy_kJ_per_mol": -1017.0, "B3LYP-D4_zero_point_energy_kJ_per_mol": 348.1, "symmetry_number": 2, "searched": {"relaxations by the learned potential": 396, "constitutions ranked by DFT": 12, "forms that DFT began to relax": 12}, "B3LYP-D4_harmonic_wavenumbers_cm⁻¹": "116 139 153 165 177 186 197 201 212 235 243 254 288 372 406 413 440 482 509 568 571 633 670 680 695 818 828 867 899 1101 1111 1592 1600 1601 1609 3667 3673 3693 3695 3713 3720 3737 3737 3767 3768", "B3LYP-D4_atoms_Å": "Ir 0.000 0.000 0.000; O -0.043 -1.992 -0.661; O -1.893 -0.038 0.237; O 0.254 1.785 0.622; O 0.399 -0.618 1.920; O 2.060 -0.102 -0.392; O -0.361 0.574 -1.940; H 0.356 0.112 2.567; H -2.125 -0.288 1.149; H 2.298 -0.379 -1.296; H -0.610 -2.155 -1.437; H -1.272 0.901 -2.073; H 0.111 2.426 -0.097; H -0.203 -1.312 2.252; H -0.283 -2.660 0.008; H 2.560 -0.673 0.219; H 0.232 1.278 -2.267", "its_clusters_with_outer_waters": [{"hydrogen_bonds_given_to_the_outer_waters": 8, "hydrogen_bonds_taken_from_them": 3, "ωB97M-V_charge_on_them_e": 0.67, "B3LYP-D4_bonds_to_the_centre_Å": {"OH": [1.919, 1.946], "H₂O": [2.046, 2.061, 2.064, 2.08]}, "ωB97M-V_chemical_potential_less_that_with_no_outer_waters_kJ_per_mol": -73.6}, {"hydrogen_bonds_given_to_the_outer_waters": 10, "hydrogen_bonds_taken_from_them": 4, "ωB97M-V_charge_on_them_e": 0.65, "B3LYP-D4_bonds_to_the_centre_Å": {"OH": [1.934, 1.949], "H₂O": [2.052, 2.054, 2.058, 2.068]}, "ωB97M-V_chemical_potential_less_that_with_no_outer_waters_kJ_per_mol": -80.8}, {"hydrogen_bonds_given_to_the_outer_waters": 10, "hydrogen_bonds_taken_from_them": 4, "ωB97M-V_charge_on_them_e": 0.66, "B3LYP-D4_bonds_to_the_centre_Å": {"OH": [1.921, 1.943], "H₂O": [2.057, 2.065, 2.066, 2.069]}, "ωB97M-V_chemical_potential_less_that_with_no_outer_waters_kJ_per_mol": -83.3}], "the_first_cluster's_B3LYP-D4_atoms_Å": "Ir 0.000 0.000 0.000; O -1.056 -1.656 -0.684; O -1.637 0.743 0.746; O 1.102 1.431 0.649; O 0.387 -1.017 1.750; O 1.636 -0.851 -0.888; O -0.366 1.020 -1.757; H 0.347 -0.394 2.556; H -1.718 0.536 1.692; H 1.496 -1.124 -1.853; H -1.626 -1.439 -1.481; H -1.037 0.491 -2.292; H 1.166 2.139 -0.015; H -0.330 -1.691 1.892; H -1.555 -2.105 0.062; H 1.968 -1.678 -0.413; H -0.820 1.887 -1.531; O 0.439 -3.934 -1.606; H -0.063 -4.751 -1.744; H -0.204 -3.272 -1.280; O -1.632 3.105 -0.728; H -2.476 3.336 -1.145; H -1.862 2.484 -0.004; O 0.185 0.540 3.804; H 0.577 1.406 3.612; H -0.785 0.705 3.883; O -4.622 0.147 -2.653; H -5.286 -0.538 -2.827; H -4.568 0.213 -1.667; O -2.064 -0.645 -2.850; H -3.020 -0.385 -2.918; H -1.739 -0.946 -3.730; O -4.240 0.368 0.061; H -4.687 1.177 0.354; H -3.275 0.551 0.188; O -3.919 -1.181 2.432; H -3.502 -0.488 2.988; H -4.170 -0.707 1.609; O 2.400 -3.140 0.147; H 2.126 -3.237 1.072; H 1.738 -3.650 -0.375; O 1.373 -1.883 -3.272; H 1.076 -2.746 -2.911; H 0.674 -1.625 -3.911; O -1.816 -2.598 1.617; H -1.915 -3.542 1.815; H -2.630 -2.134 1.970; O -2.570 0.794 3.942; H -2.833 0.693 4.871; H -2.882 1.680 3.695; O -0.705 -1.349 -5.110; H -0.923 -2.133 -5.639; H -0.584 -0.634 -5.756"}, {"species": "[Ir(OH)₂(H₂O)₄]⁺", "spin": "singlet", "spins_tried": ["singlet"], "coordination_number": 6, "shape": "octahedral", "opposite_each_other": ["H₂O and H₂O", "H₂O and OH", "H₂O and OH"], "bonds_to_the_centre": [{"donor": "OH", "B3LYP-D4_lengths_Å": [2.004, 2.004], "ωB97M-V_bond_orders": [0.56, 0.56]}, {"donor": "H₂O", "B3LYP-D4_lengths_Å": [2.071, 2.072, 2.139, 2.141], "ωB97M-V_bond_orders": [0.37, 0.37, 0.27, 0.27]}], "ωB97M-V_charges_e": {"Ir": 1.33, "H₂O, on average": 0.2, "OH, on average": -0.58}, "most_positive_proton": {"on": "O", "ωB97M-V_charge_e": 0.445, "B3LYP-D4_bond_length_Å": 0.975}, "ωB97M-V_levels_eV": {"highest filled": -8.791, "lowest empty": 0.497}, "ωB97M-V_dipole_D": 5.06, "ωB97M-V_SMD_solvation_energy_kJ_per_mol": -363.2, "B3LYP-D4_zero_point_energy_kJ_per_mol": 338.6, "symmetry_number": 2, "searched": {"relaxations by the learned potential": 264, "constitutions ranked by DFT": 6, "forms that DFT began to relax": 6}, "B3LYP-D4_harmonic_wavenumbers_cm⁻¹": "87 97 106 109 116 128 134 163 178 188 194 198 203 211 270 398 403 448 479 568 575 601 606 673 692 735 742 770 823 922 1057 1593 1594 1595 1599 3670 3674 3710 3712 3740 3741 3769 3775 3780 3784", "B3LYP-D4_atoms_Å": "Ir 0.000 0.000 0.000; O -0.313 -2.026 -0.612; O -1.961 0.066 0.409; O 0.349 1.911 0.491; O 0.315 -0.640 1.944; O 2.086 -0.128 -0.463; O -0.327 0.643 -1.942; H 0.844 -0.001 2.456; H -2.232 0.991 0.511; H 2.548 -0.845 0.006; H -1.260 -2.251 -0.634; H -1.249 0.486 -2.216; H -0.351 2.221 1.087; H -0.543 -0.695 2.406; H 0.091 -2.677 -0.013; H 2.554 0.688 -0.209; H -0.209 1.612 -1.984", "its_clusters_with_outer_waters": [{"hydrogen_bonds_given_to_the_outer_waters": 9, "hydrogen_bonds_taken_from_them": 5, "ωB97M-V_charge_on_them_e": 0.26, "B3LYP-D4_bonds_to_the_centre_Å": {"OH": [2.037, 2.041], "H₂O": [2.071, 2.077, 2.095, 2.108]}, "ωB97M-V_chemical_potential_less_that_with_no_outer_waters_kJ_per_mol": -64.1}, {"hydrogen_bonds_given_to_the_outer_waters": 9, "hydrogen_bonds_taken_from_them": 6, "ωB97M-V_charge_on_them_e": 0.22, "B3LYP-D4_bonds_to_the_centre_Å": {"OH": [2.04, 2.044], "H₂O": [2.069, 2.08, 2.103, 2.116]}, "ωB97M-V_chemical_potential_less_that_with_no_outer_waters_kJ_per_mol": -60.4}, {"hydrogen_bonds_given_to_the_outer_waters": 8, "hydrogen_bonds_taken_from_them": 7, "ωB97M-V_charge_on_them_e": 0.18, "B3LYP-D4_bonds_to_the_centre_Å": {"OH": [2.041, 2.043], "H₂O": [2.074, 2.076, 2.1, 2.112]}, "ωB97M-V_chemical_potential_less_that_with_no_outer_waters_kJ_per_mol": -61.5}], "the_first_cluster's_B3LYP-D4_atoms_Å": "Ir 0.000 0.000 0.000; O -0.239 -2.072 -0.205; O -1.992 0.321 0.279; O 0.251 2.022 0.111; O 0.302 -0.092 2.053; O 2.048 -0.342 -0.361; O -0.234 0.048 -2.057; H 0.026 0.782 2.480; H -2.098 1.270 0.451; H 2.498 -0.702 0.445; H -1.179 -2.371 -0.349; H -1.191 -0.018 -2.303; H 0.058 2.311 1.021; H -0.220 -0.806 2.518; H 0.140 -2.611 0.547; H 2.488 0.520 -0.584; H 0.149 0.861 -2.509; O 0.803 -3.425 1.848; H 0.147 -3.075 2.489; H 1.602 -2.878 1.997; O -2.909 -0.381 -2.046; H -3.630 0.145 -2.420; H -2.718 -0.009 -1.127; O -0.500 2.217 2.931; H -1.420 2.045 3.252; H -0.002 2.617 3.682; O 2.749 -1.356 2.037; H 3.536 -1.161 2.569; H 2.034 -0.772 2.369; O -2.744 -2.833 -0.792; H -2.984 -2.037 -1.321; H -3.323 -2.799 -0.015; O -1.091 -2.005 3.314; H -1.102 -1.901 4.278; H -1.981 -1.701 2.993; O 2.588 2.210 -1.007; H 1.739 2.317 -0.473; H 3.245 2.807 -0.620; O -1.149 3.419 -1.652; H -0.672 2.924 -0.920; H -1.076 4.356 -1.420; O -3.017 1.501 3.753; H -3.204 0.675 3.244; H -3.727 2.114 3.511; O -3.229 -0.811 2.259; H -2.776 -0.413 1.444; H -4.065 -1.196 1.959; O 0.927 3.342 5.011; H 1.380 4.156 4.741; H 1.639 2.760 5.322; O 0.799 2.212 -3.181; H 0.121 2.813 -2.789; H 1.575 2.320 -2.591"}], "run_times": ["a search by a learned potential (OrbMol-v2, with a cheap continuum), with single points by B3LYP-D4 in C-PCM water in PySCF, 3 runs (3 to 17 atoms): 18 to 198 s each on 8 vCPUs (AMD EPYC, Intel Xeon).", "relaxation of the likeliest forms by B3LYP-D4 in C-PCM water, in PySCF, 4 runs (17 atoms): 146 to 900 s each on 8 vCPUs (AMD EPYC).", "a search by a learned potential (OrbMol-v2, with a cheap continuum), with single points and forces by B3LYP-D4 in C-PCM water in PySCF, 3 runs (17 atoms): 140 to 252 s each on 8 vCPUs (AMD EPYC, Intel Xeon).", "relaxation of the likeliest forms by B3LYP-D4 in C-PCM water, in PySCF (3 atoms): 17 s on 4 vCPUs (AMD EPYC).", "vibrations by B3LYP-D4 in C-PCM water, in PySCF, 2 runs (2 to 3 atoms): 5 to 7 s each on 4 vCPUs (AMD EPYC).", "def2-TZVPD single points in PySCF, in four functionals in SMD water, and in ωB97M-V also in C-PCM and a vacuum, 11 runs (2 to 17 atoms): 5 to 411 s each on 4 vCPUs (AMD EPYC).", "vibrations by B3LYP-D4 in C-PCM water, in PySCF, 3 runs (17 atoms): 169 to 260 s each on 16 vCPUs (AMD EPYC, Intel Xeon).", "a search of outer waters by a learned potential (OrbMol-v2, with a cheap continuum), 6 runs (53 atoms): 715 to 1,050 s each on 32 vCPUs (AMD EPYC, Intel Xeon).", "relaxation with outer waters by B3LYP-D4 in C-PCM water, in PySCF, 6 runs (53 atoms): 523 to 1,269 s each on 16 vCPUs (AMD EPYC, Intel Xeon).", "vibrations with outer waters by B3LYP-D4 in C-PCM water, in PySCF, 15 runs (53 atoms): 1,323 to 1,968 s each on 32 vCPUs (AMD EPYC, Intel Xeon).", "def2-TZVPD single points in PySCF, in three functionals in SMD water, 6 runs (53 atoms): 960 to 1,793 s each on 16 vCPUs (AMD EPYC, Intel Xeon).", "relaxation by B3LYP-D4 in C-PCM water, in PySCF (2 atoms): 17 s on 4 vCPUs (AMD EPYC)."]}